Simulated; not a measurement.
{"formula": "Y12MgCo6", "space_group": "Im-3", "property": "electric field gradients and quadrupole couplings", "method": {"name": "r²SCAN", "program": "dft", "known_error": "In our tests on 74 crystals, none a known magnet or with a U, 83 quadrupole couplings lay typically 10% from the measured ones, but small ones can be far off, and in four salts with nearly degenerate d orbitals Fe's Mössbauer splittings were mostly 1.6 to 3 times too large."}, "notes": ["The gradients are for atoms at rest. Vzz is the tensor's principal value of largest size. A coupling is the size of eQVzz/h, for the isotope's tabulated quadrupole moment Q (Stone, IAEA, INDC(NDS)-0833, 2021).", "The gradients are those of the magnetic state, whose order, uneven filling of the orbitals or slight distortion can give a site a gradient or an asymmetry that the structure's symmetry forbids. Where it makes a site's atoms differ, the largest is given. An NQR line leaves out the hyperfine field of that order, which would split it.", "The remaining notes are on the crystal's structure and ground state.", "r²SCAN puts the magnetic metals Cr, Fe and Co too low in energy beside many of their compounds, so one that has been made can seem unstable, most of all where that element is among its competing phases.", "r²SCAN can give a metal moments that are too large, or that the real one lacks, and can choose the wrong order."], "caution": "Some of these results are doubtful; see the notes after them.", "values": {"sites": {"Y": {"Vzz_1e21_V_per_m2": -4.1, "asymmetry": 0.58}, "Mg": {"Vzz_1e21_V_per_m2": 0.0}, "Co": {"Vzz_1e21_V_per_m2": -4.42, "asymmetry": 0.92, "Vzz_axis": "along ⟨100⟩", "isotope": "59Co", "quadrupole_coupling_size_MHz": 44.9, "highest_NQR_line_MHz": 8.75}}}, "structure": {"cell": {"a": 9.804}, "sites": [["Y", "24g", 0, 0.1916, 0.3053], ["Mg", "2a", 0, 0, 0], ["Co", "12e", 0.1108, 0, 0.5]], "relaxed_in": "r²SCAN", "starting_structure": "a calculated one from the Alexandria database"}, "ground_state": {"method": "r²SCAN", "program": "dft", "energy_above_hull_meV_per_atom": 26, "magnetic_order": "ferrimagnetic"}, "notes_on_the_results": {"notes": ["By Löwdin's projections, Co's d orbitals hold 7.95 electrons, and dxy + dx²−y² − (dxz + dyz)/2 − dz² is −0.04, with z along the axis of Vzz. These counts move charge from anions to cations, so they compare only between sites with like neighbours, and to about 0.03 electron. A positive imbalance makes Vzz more positive, but uneven p orbitals, which aren't counted, often outweigh it.", "At Y, a coarser mesh of k-points may change the gradient by up to a quarter, or by 0.04 × 10²¹ V/m² where it is small.", "Where the asymmetry is near 1, Vzz's sign and axis say little."]}, "run_times": {"this_property": ["r²SCAN single point with electric field gradients, 2 runs (19 atoms, spin-polarised): 64 s (6×6×6 k-mesh) and 1.9 min (8×8×8 k-mesh) on 16 vCPUs (Intel Xeon).", "r²SCAN single point (19 atoms, 6×6×6 k-mesh, spin-polarised): 97 s on 16 vCPUs (Intel Xeon).", "Together these used 73 vCPU-minutes."]}}